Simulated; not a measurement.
{"property": "migration barrier of a dopant or an impurity", "host": "Si2N2O", "host_structure": "orthorhombic", "guest": "Sn", "defect": "interstitial Sn", "charge": 2, "unpaired_electrons": 0, "choice_of_charge": "A rough first look in r²SCAN tried the charges +4, +2 and 0. This one was taken as the lowest of those over part of the gap. It needn't be the stable one at a given Fermi level.", "definition": "The highest point of the lowest path that was found on which the guest can travel without end in at least one direction, counted from the defect's lowest form (a form is a relaxed local minimum), at a fixed charge and spin. As for diffusion in equilibrium, the path needn't pass through that form, though a guest that starts there has to get out of it first. The guest may take a host atom's site while that atom stays beside it (within 3.3 Å for the lowest form, unless the path has a lower one, and about 4.7 Å on the way, or 0.3 Å more in the larger cell). It leaves out the energy to form the defect, and any trapping at others.", "method": "Plane-wave PAW DFT in our DFT code, on the host's r²SCAN lattice, with the supercell fixed and all atoms free. Forms were relaxed from many starts and joined by climbing-image elastic bands, in r²SCAN at 420 eV, in 80 sites with one mean-value k-point. The search then went on from its low forms and hops in 240 sites with the Γ point. In all it took 103 relaxations and 53 bands in r²SCAN. r²SCAN's barrier is from single points on the deciding structures, at 520 eV with one mean-value k-point. HSE06's adds to each of those the change from r²SCAN to HSE06 in the 80-site cell, where both relaxed the forms and the bands. HSE06 had no search of its own. The barrier has no spin polarisation. Single points at 420 eV, with the searches' k-points, then tested the lowest form and the highest saddle against r²SCAN's triplet and, if that lay under 2.5 eV above, against a start with opposite spins. Warnings about magnetism can come from those. A charged cell has a uniform background, and no correction, which would nearly cancel in a barrier. There is no zero-point, thermal, spin–orbit or added dispersion term.", "known_errors": "Against measured barriers of interstitials, r²SCAN missed 13 in covalent semiconductors, mostly silicon, by 0.11 eV on average (at worst 0.75 too low); 5 of H, Li and He in TiO₂, SnO₂ and In₂O₃ by 0.42 eV on average (at worst 1.15 too low); and 10 loosely measured ones, most in nitrides, by 0.43 eV on average (at worst 1.15 too low). HSE06 did about as well. None was of a halogen or in HfO₂, ZrO₂ or Al₂O₃, and a measured barrier can include trapping or be along a harder direction. The search can miss a lower form or path. A second one, with other random starts and twice the effort, moved 3 of 97 barriers by over 0.1 eV. VASP, on the same structures, came within 0.02 eV of 18 r²SCAN barriers of closed-shell defects in hosts with a gap, on average, and 0.11 at worst.", "migration_barrier_eV": {"r2SCAN": 0.96, "HSE06": 0.97}, "r2SCAN_barrier_is_for_travel": "along [0 0 1]", "directions": {"about": "These are r²SCAN's as relaxed, and those by extent count from form A. Directions and planes are in the conventional cell, and stand for their equivalents, which together may span more dimensions than one path does. All but the lowest had a lighter search, and so are upper bounds.", "r2SCAN_barriers_by_extent_of_travel_eV": {"along [0 0 1]": 0.96}}, "path": {"about": "Structures and energies here are r²SCAN's as relaxed, before the final single points, and energies count from form A. A letter stands for all of a form's copies by symmetry, and a hop may be taken either way. Up to five of the lowest forms are listed, with those on the path. Other atoms than those named may lie well off their sites.", "forms": {"A": {"r2SCAN_energy_eV": 0.0, "is": "Sn between the sites. Nearest to the guest are 3 O at 2.44 to 2.58 Å, 2 N at 2.52 Å, 4 N at 2.86 to 3.01 Å and 2 Si at 2.97 Å."}, "B": {"r2SCAN_energy_eV": 5.48, "is": "Sn on a site of Si, with a displaced Si atom 3.0 Å from it. Nearest to the guest are 3 N at 1.92 to 2.07 Å and 1 O at 1.97 Å."}}, "hops": [{"hop": 1, "between": ["A", "A"], "largest_moves": "Sn by 2.8 Å", "r2SCAN_energies_along_it_eV": [0.0, 0.22, 0.76, 0.96, 0.68, 0.25, 0.0], "is_the_highest": true}], "a_sequence_of_hops_that_repeats": [1], "at_the_highest_saddle": "Nearest to the guest are 1 O at 2.19 Å, 1 O at 2.41 Å and 2 N at 2.57 Å."}, "r2SCAN_as_relaxed_by_sites_in_the_supercell_eV": {"80": 0.88, "240": 0.96, "80, for the larger cell's form and saddle": 0.88}, "structures": {"about": "The cells are the host's r²SCAN ones. The atoms are those within 4.5 Å of the guest, in Å from it, as r²SCAN relaxed them. The saddle needn't lie beside the lowest form.", "space_group": "Cmc2_1 (36)", "conventional_cell_ang": [[8.884, 0.0, 0.0], [0.0, 5.501, 0.0], [0.0, 0.0, 4.856]], "supercell_ang": [[8.884, 11.003, 0.0], [8.884, -11.003, 0.0], [8.884, 0.0, -14.568]], "lowest_form": ["Sn 0.00 0.00 0.00", "O 0.00 2.43 -0.20", "O 0.00 -0.98 2.27", "N 1.98 -1.40 -0.68", "N -1.99 -1.40 -0.68", "O 0.00 -0.91 -2.42", "N 2.44 1.33 -0.68", "N -2.44 1.33 -0.68", "Si 2.96 -0.16 0.09", "Si -2.96 -0.16 0.09", "N 2.46 -0.02 1.73", "N -2.46 -0.02 1.73", "O 0.00 -3.10 -0.15", "Si 1.62 2.68 0.07", "Si -1.62 2.68 0.07", "Si 1.62 -1.28 -2.39", "Si -1.62 -1.28 -2.39", "Si 1.61 -1.30 2.54", "Si -1.61 -1.30 2.54", "Si 1.60 -2.94 0.09", "Si -1.60 -2.94 0.09", "N 1.94 2.74 1.75", "N -1.94 2.74 1.75", "N 1.96 -2.78 1.75", "N -1.96 -2.78 1.75", "N 2.49 -0.02 -3.12", "N -2.49 -0.02 -3.12", "Si 2.86 1.50 -2.37", "Si -2.86 1.50 -2.37", "Si 2.87 1.50 2.51", "Si -2.87 1.50 2.51"], "highest_saddle": ["Sn 0.00 0.00 0.00", "O 0.00 -1.89 1.11", "O 0.00 1.80 -1.60", "N -2.40 -0.78 0.45", "N 2.40 -0.78 0.45", "N -1.90 1.95 0.42", "N 1.90 1.95 0.42", "Si -1.64 1.95 -1.30", "Si 1.64 1.95 -1.30", "Si -1.66 -2.14 1.28", "Si 1.66 -2.14 1.28", "N -2.45 0.60 -1.98", "N 2.45 0.60 -1.98", "Si -2.89 0.74 1.22", "Si 2.89 0.74 1.22", "Si -2.87 -0.92 -1.24", "Si 2.87 -0.92 -1.24", "N -1.91 -2.15 -1.96", "N 1.91 -2.15 -1.96", "O 0.00 1.48 3.33", "N -2.48 0.57 2.87", "N 2.48 0.57 2.87", "O 0.00 3.80 0.94", "Si -1.57 3.50 1.20", "Si 1.57 3.50 1.20", "N -1.99 -3.57 0.45", "N 1.99 -3.57 0.45", "N -2.00 -2.20 2.92", "N 2.00 -2.20 2.92", "Si -1.58 -3.69 -1.22", "Si 1.58 -3.69 -1.22", "O 0.00 -1.66 -3.88", "O 0.00 -3.99 -1.41", "Si -1.57 1.83 3.64", "Si 1.57 1.83 3.64", "N -2.02 3.41 -2.03", "N 2.02 3.41 -2.03", "Si -1.57 -2.02 -3.66", "Si 1.57 -2.02 -3.66"]}, "warnings_in_any_run_including_those_set_aside": {"cutoff_below_recommended": "The cutoff of 420 eV is below the recommended 500 eV.", "barrier_in_doubt": "The path is highest at an end point, so it has no barrier, to the accuracy of force_tolerance.", "neb_end_point": "The first end point is at least 5.566 eV higher than another geometry on the same side of the energy maximum, so the barrier from this end point is underestimated.", "lost_moment": "An atom or the cell lost its initial magnetic moment."}, "run_times": ["a first look at one charge, with several r²SCAN relaxations side by side, in our DFT code (81 atoms): 134 s on 16 vCPUs (AMD EPYC).", "a stretch of the search, which is many r²SCAN relaxations and elastic bands, in our DFT code, 2 runs (81 to 241 atoms): 1,769 to 4,817 s each on 16 vCPUs (AMD EPYC).", "r²SCAN single point, in our DFT code, 2 runs (81 atoms): 15 s each on 16 vCPUs (AMD EPYC).", "r²SCAN single point, at the higher cutoff and on the finer mesh, in our DFT code, 2 runs (241 atoms): 51 to 56 s each on 16 vCPUs (AMD EPYC).", "relaxations in r²SCAN and then in HSE06, in our DFT code (81 atoms): 61 s on 16 vCPUs (AMD EPYC).", "elastic bands in r²SCAN and then in HSE06, with their ends' relaxations, in our DFT code (81 atoms): 233 s on 16 vCPUs (AMD EPYC).", "HSE06 single point, in our DFT code (81 atoms): 45 s on 16 vCPUs (AMD EPYC).", "r²SCAN single points that test a closed shell against spin-polarised states, in our DFT code, 2 runs (81 to 241 atoms): 34 to 133 s each on 16 vCPUs (AMD EPYC).", "r²SCAN and HSE06 single points that test a closed shell against spin-polarised states, in our DFT code (81 atoms): 139 s on 16 vCPUs (AMD EPYC)."]}